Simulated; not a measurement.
{"material": "amorphous Al₆₀La₃₃Mg₇ oxynitride with 21% N", "nominal_atomic_percent": {"Al": 25.8, "La": 14.19, "Mg": 3.01, "N": 11.97, "O": 45.03}, "how_its_cells_were_made": "The learned potential PET-MAD-S 1.6 cooled 6 melts of about 100 atoms (starting temperature 3500 to 4000 K) at 77 to 88 K/ps, with its pressure corrected to DFT's, to 45% of their starting temperature, and then to 300 K in a few ps. VASP, in r²SCAN+rVV10 without spin, then relaxed each glass's atoms and volume at 0 K. Springs kept the hot anions from pairing. So fast a quench leaves more disorder than a real glass has, and the composition may really crystallise or unmix.", "cell": "Number 2 of 6. One cell's values scatter about the glass's.", "atoms_in_the_cell": {"Al": 26, "La": 14, "Mg": 3, "N": 12, "O": 45}, "structure": {"method": "A learned potential's quench, last relaxed in r²SCAN+rVV10 by our DFT code.", "cubic_cell_side_angstrom": 11.021, "positions_angstrom": {"Al": [[0.85, 2.79, 5.7], [0.54, 2.45, 2.74], [7.91, 6.63, 7.55], [6.99, 5.43, 0.9], [5.92, 6.73, 9.98], [5.17, 5.33, 7.58], [5.29, 1.05, 10.64], [2.92, 5.67, 5.27], [7.01, 3.43, 9.07], [1.74, 5.25, 2.74], [4.76, 4.2, 0.12], [0.27, 5.25, 5.65], [6.15, 2.77, 6.0], [8.69, 3.8, 6.55], [10.02, 1.67, 7.87], [4.7, 10.88, 5.71], [4.81, 10.87, 2.54], [10.05, 4.6, 9.21], [10.54, 10.68, 2.18], [6.11, 8.5, 4.3], [1.9, 10.92, 1.23], [10.37, 8.27, 6.95], [9.39, 3.9, 1.3], [2.29, 4.33, 7.91], [5.25, 5.22, 4.37], [0.53, 8.0, 1.76]], "La": [[6.76, 10.4, 8.08], [8.94, 1.0, 10.52], [3.77, 2.75, 3.1], [8.69, 6.42, 3.85], [7.21, 9.46, 1.44], [4.01, 8.02, 6.9], [1.57, 10.62, 8.39], [7.71, 2.41, 3.22], [1.61, 2.92, 10.61], [9.35, 8.19, 9.99], [1.72, 10.83, 4.56], [4.21, 7.0, 2.04], [8.76, 10.42, 5.27], [2.12, 6.78, 10.01]], "Mg": [[3.98, 9.63, 10.26], [0.57, 7.7, 4.55], [4.52, 2.01, 8.12]], "N": [[1.54, 2.07, 4.2], [5.86, 3.62, 7.63], [1.81, 4.4, 6.15], [5.73, 3.45, 4.34], [8.33, 5.15, 2.02], [6.18, 6.88, 8.19], [8.97, 3.27, 8.35], [6.32, 4.77, 10.25], [4.61, 5.84, 5.94], [3.41, 5.19, 3.55], [5.82, 9.44, 5.85], [1.09, 9.68, 2.31]], "O": [[10.96, 1.33, 9.36], [3.47, 5.6, 8.31], [0.52, 5.59, 3.96], [10.36, 4.06, 10.88], [8.85, 0.35, 7.67], [2.93, 8.69, 8.84], [5.46, 1.19, 6.56], [2.26, 10.69, 10.6], [2.34, 7.38, 5.3], [3.13, 4.82, 10.95], [0.16, 7.73, 0.09], [5.39, 4.99, 1.62], [7.63, 9.89, 10.08], [7.06, 7.17, 0.32], [10.88, 9.37, 5.64], [5.09, 9.1, 2.92], [7.9, 2.44, 5.72], [4.48, 2.46, 0.3], [5.21, 10.6, 0.64], [10.64, 6.76, 6.12], [10.02, 3.18, 2.78], [4.48, 7.57, 10.72], [6.51, 0.49, 2.69], [4.65, 0.25, 9.16], [9.42, 10.17, 0.97], [9.83, 0.36, 3.6], [6.07, 6.75, 3.79], [4.19, 0.43, 4.18], [3.11, 10.46, 6.46], [1.57, 3.67, 1.93], [8.6, 8.29, 7.22], [2.76, 2.74, 8.51], [0.32, 1.44, 6.7], [0.5, 1.12, 1.46], [8.27, 2.54, 0.93], [3.24, 0.6, 2.02], [8.08, 5.43, 6.24], [0.82, 4.74, 8.88], [10.34, 7.77, 2.99], [10.3, 3.8, 5.78], [6.71, 1.74, 9.72], [0.06, 8.76, 8.45], [7.79, 8.79, 3.81], [1.84, 6.77, 1.8], [9.13, 6.09, 8.85]]}}, "density": {"method": "The volume that VASP's r²SCAN+rVV10 gave after the learned potential's quench.", "known_error": "It was 4% from the measured density (root mean square) in 45 oxide glasses and dense films.", "g_per_cm3": 4.48}, "thermal_conductivity": {"method": "Calculated by the harmonic theory of Allen and Feldman, in r²SCAN+rVV10 without spin, by our plane-wave PAW DFT code. That relaxed the cell's atoms again at its volume, to 0.003 eV/Å, and found its force constants by perturbation theory, at 500 eV and Γ. They were interpolated to 4×4×4 wavevectors, with the long-ranged forces of the Born charges. A mode's diffusivity sums its couplings to the others by the heat flux, and we gave that sum's delta function a Gaussian's standard deviation of 1.2 meV, which is four spacings of the lower half of the modes. The modes have Bose–Einstein statistics, and the structure is frozen at every temperature. Anharmonicity, the long free paths of sound waves, any electrons' heat and a film's interfaces are left out.", "known_error": "It usually reads low, and it failed its check on films. For about 55 bulk oxide glasses at room temperature, it gave a median 0.8 of the measured value, and 0.65 to 1.1 for eight in ten. About a quarter of those were measured as diffusivities, which we multiplied by our own heat capacities. For 19 oxide and nitride films the median was 0.8 too, but that range was 0.5 to 1.6, and it predicted the changes between one laboratory's films no better than assuming none. In–Zn and In–Ga–Zn oxides read 0.45 to 0.75, and no oxide of Hf or Zr could be checked. Other temperatures are nearly unchecked, and the cold values can be much lower still, as Si₃N₄'s was at 100 K.", "at_300_k_w_per_m_k": 0.828, "along_x_y_and_z_at_300_k_w_per_m_k": [0.862, 0.805, 0.815], "by_temperature_w_per_m_k": {"100 K": 0.38, "150 K": 0.546, "200 K": 0.671, "250 K": 0.762, "300 K": 0.828, "400 K": 0.912, "500 K": 0.96, "600 K": 0.989}}, "dielectric_response": {"method": "Perturbation theory in r²SCAN+rVV10 by our DFT code, on a shifted 2×2×2 mesh, with the ions' part from the harmonic modes at Γ. One soft mode can dominate that part in a cell.", "known_error": "These weren't themselves checked against measurements. In 356 oxide cells both constants were a median 2% above those of a method in VASP, whose static constant erred by about 25% against measured oxides. That one was 1.6 to 1.8 times too high for five of nine films with much La or Zr, and only 0.4 to 0.6 of the four highest measured constants, those of Nb₂O₅, SrTa₂O₆, LaLuO₃ and a bismuth borate.", "electronic_dielectric_constant": 3.73, "static_dielectric_constant": 15.5, "mean_born_charges_e": {"Al": 2.58, "La": 3.97, "Mg": 2.06, "N": -2.48, "O": -2.2}}, "run_times": ["r²SCAN+rVV10 relaxation, perturbation theory with a field and Allen–Feldman sums in our DFT code (100 atoms): 367 s on 16 vCPUs (AMD EPYC)."]}